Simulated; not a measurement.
{"material": "amorphous Al₅₅Si₃₂Ti₁₃ oxide", "family": "silicate glasses and oxynitrides", "design": {"base": "Al", "second": "Si", "second_percent": 32, "third": "Ti", "third_percent": 13, "fourth": null, "fourth_percent": 0, "nitrogen": 0}, "nominal_atomic_percent": {"Al": 20.18, "O": 63.3, "Si": 11.74, "Ti": 4.77}, "method": "The learned potential PET-MAD-S 1.6 cooled 6 melts of about 100 atoms (starting temperature 3500 to 4500 K) at 76 to 98 K/ps, with its pressure corrected to DFT's, to 45% of their starting temperature, and then to 300 K in a few ps. r²SCAN+rVV10 then relaxed each glass's atoms and volume at 0 K. Springs kept the hot anions from pairing. So fast a quench leaves more disorder than a real glass has, and the composition may really crystallise or unmix. VASP then calculated the cells in r²SCAN+rVV10 at one k-point, without spin. A cell counts as relaxed if no force is over 0.15 eV/Å. A learned potential proposes how the ions follow a strain or a field, and directions in which it slides are pinned. That can leave one cell's modulus a fifth too high. The moduli are Voigt's averages, an upper bound. Neighbours are counted within 1.32 times the cation's usual distance to its three nearest anions, and their means are over the cations. The mean bond length averages each kind of bond's median. The formation energy is from the elements' crystals and molecules, whose runs had their own cutoff and k-meshes, with no correction. The electrons' responses are plain r²SCAN's. The spectrum is of independent electrons on a finer mesh, with the empty bands raised by HSE06's shift. Tauc's line is fitted where α is 30,000 to 100,000 per cm, and no gap is given where it ends well below the cells' lowest transitions. The index is at 633 nm, from ε∞ in a finite field, with that spectrum's dispersion.", "check_against_measurements": {"summary": "Against measurements on dense films and bulk glasses of oxides and oxynitrides, this method's mean error, and its root-mean-square error in a change, were: density 1% low and 5% (45 cases); Young's modulus 18% low and 21% (29 cases); index 1% high and 3% (34 cases); dielectric constant κ 3% low and 37% (76 cases); Tauc gap 13% low and 23% (31 cases, and 1 with no value). Over amorphous materials of all sorts, they were 1% high and 2% for 50 bond lengths, and 1% high and 13% for 53 coordination numbers. No formation energy or thermal conductivity was compared.", "properties": {"density": {"bar": "met", "least_change_taken_as_resolved": "12%"}, "Young's modulus": {"bar": "missed, with an error in a change of 21% (23% among films), against a bar of 11% and 64% for predicting no change", "least_change_taken_as_resolved": "26%"}, "refractive index": {"bar": "missed, with an error in a change of 4.1% among films, against a bar of 3.5% and 19% for predicting no change", "least_change_taken_as_resolved": "7%"}, "dielectric constant κ": {"bar": "missed, with an error in a change of 37% (45% among films), against a bar of 15% and 90% for predicting no change", "least_change_taken_as_resolved": "45%"}, "Tauc gap": {"bar": "missed, with an error in a change of 23%, against a bar of 9% and 39% for predicting no change", "least_change_taken_as_resolved": "26%"}, "mean bond length": {"bar": "missed, with an error in a change of 2.7% among films, against a bar of 2% and 22% for predicting no change", "least_change_taken_as_resolved": "4%"}, "mean coordination number": {"bar": "missed, with an error in a change of 13% (15% among films), against a bar of 10% and 69% for predicting no change", "least_change_taken_as_resolved": "17%"}}}, "density_g_per_cm3": {"mean": 2.904, "standard_error": 0.049, "cells": 6}, "youngs_modulus_gpa": {"mean": 106.081, "standard_error": 5.364, "cells": 6}, "refractive_index": {"mean": 1.676, "standard_error": 0.015, "cells": 4}, "static_dielectric_constant": {"mean": 7.501, "standard_error": 0.332, "cells": 4}, "tauc_gap_ev": {"mean": 4.522, "standard_error": 0.064, "cells": 4}, "mean_coordination": {"mean": 4.434, "standard_error": 0.053, "cells": 6}, "mean_bond_length_angstrom": {"mean": 1.766, "standard_error": 0.005, "cells": 6}, "formation_energy_ev_per_atom": {"mean": -3.108, "standard_error": 0.005, "cells": 6}, "reuss_lower_bound_on_youngs_modulus_gpa": 97.76, "neighbours": {"Al": {"O": {"number": 4.55, "median_distance_angstrom": 1.803}}, "O": {"Al": {"number": 1.444, "median_distance_angstrom": 1.803}, "Si": {"number": 0.741, "median_distance_angstrom": 1.626}, "Ti": {"number": 0.384, "median_distance_angstrom": 1.896}}, "Si": {"O": {"number": 4.0, "median_distance_angstrom": 1.626}}, "Ti": {"O": {"number": 5.0, "median_distance_angstrom": 1.896}}}, "spectrum": {"note": "Near and below the gap it includes the defect states that so fast a quench leaves.", "photon_energy_ev": [3.5, 4.0, 4.5, 5.0, 5.5, 6.0, 6.5, 7.0, 7.5], "epsilon_2": [0.0, 0.003, 0.023, 0.112, 0.427, 0.806, 0.991, 1.043, 1.134]}, "notes_on_the_results": {"remarks": ["HSE06's highest filled and lowest empty levels at Γ, which may be a defect's, lie 4.37, 4.61, 4.39, 3.60 eV apart in the cells. It puts the six levels on each side of the gap 1.34 eV further apart, on average, than r²SCAN does.", "Tauc's line is fitted to the cells' mean r²SCAN spectrum of independent electrons, raised by that much, where α is 30,000 to 100,000 cm⁻¹. α first reaches 10,000 cm⁻¹ at 4.90 eV and 100,000 cm⁻¹ at 5.85 eV.", "The cells' own indices are 1.682, 1.710, 1.636, 1.675, and those cells' mean density is 2.860 g/cm³."]}, "run_times": ["melt and quench on the learned potential PET-MAD-S 1.6 (with VASP's single points, to correct its pressure), 6 runs (98 to 101 atoms): 5,564 to 8,559 s each on 4 vCPUs (AMD EPYC, Intel Xeon).", "r²SCAN+rVV10 relaxation in VASP, 6 runs (98 to 101 atoms): 203 to 602 s each on 16 vCPUs (AMD EPYC, Intel Xeon).", "r²SCAN response to a field in VASP, 4 runs (98 to 101 atoms): 865 to 1,638 s each on 16 vCPUs (AMD EPYC, Intel Xeon).", "r²SCAN+rVV10 force constants in VASP, 4 runs (98 to 101 atoms): 443 to 743 s each on 16 vCPUs (AMD EPYC, Intel Xeon).", "r²SCAN+rVV10 elastic constants in VASP, 6 runs (98 to 101 atoms): 613 to 1,059 s each on 16 vCPUs (AMD EPYC, Intel Xeon).", "HSE06 levels in VASP, 4 runs (98 to 101 atoms): 89 to 204 s each on 16 vCPUs (AMD EPYC).", "r²SCAN optical spectrum in VASP, 4 runs (98 to 101 atoms): 478 to 765 s each on 16 vCPUs (AMD EPYC, Intel Xeon).", "r²SCAN response to a field in VASP (again, by damped steps, as the Born charges had missed their sum rule) (98 atoms): 1,189 s on 16 vCPUs (Intel Xeon)."]}